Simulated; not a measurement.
{"formula": "InAl3As4", "space_group": "P-43m", "property": "a dopant's or impurity's charge states, levels and formation energy", "of": {"defect": "interstitial H"}, "series": ["Guests between the atoms in InAl3As4 (P-43m)", "H between the atoms in different crystals"], "results": {"r²SCAN": {"method": {"name": "r²SCAN supercell at one k-point, searched from several starting structures in PBEsol, corrected for its size, and set against HSE06's band edges, with the energies of the states that are stable or nearly so from a larger supercell of 96 atoms", "program": "VASP 6.6.1 for the supercells and the alignment of the band edges, and our DFT code for the host's permittivities, gap in HSE06 and competing phases, with our own scripts for the search, the relaxations and the size correction", "known_error": "As it's run here, 10 levels of interstitial hydrogen were 0.07 eV from measured ones on average, or 25% of their mean depth, and mostly too deep. The tests of the method as it's run here weren't blind: the calculation, and our rules for which values count, were refined after results on those cases had been seen, though nothing was fitted to them. With earlier builds and no larger supercell, a blind test passed our mark on hydrogen in eight semiconductors, whose depths were 0.07 eV from measured ones on average (17% of the mean depth). Formation energies were checked only for 8 interstitial 3d metals in Si, and were 0.43 eV (16%) from measured ones on average, and mostly too low.", "formation_energies": "They are VASP's, all raised by 0.01 eV, which is our DFT code's difference from it on single points at a charge of −1, each with its own elements. That is because VASP's PAW files here are lighter."}, "values": {"host_band_gap_in_HSE06_eV": 2.15, "stable_charges": [1, -1], "transition_levels": [{"charges": "+1/-1", "above_valence_band_eV": 0.98, "below_conduction_band_eV": 1.17}], "formation_energy_with_fermi_level_at_valence_band_top_eV": {"+1": 1.12, "-1": 3.08}, "formation_energy_with_fermi_level_in_mid_gap_eV": 2.0, "growth_for_these_energies": {"favours_the_defect": "most", "chemical_potentials_from_elements_at_0_K_eV": {"H": -0.71}, "in_equilibrium_with": ["H₂ gas at 1000 K and 1 bar"]}}, "bader_charges": {"method": "Bader's partition of r²SCAN's density in our DFT code, on VASP's structures and spins, in units of e. They are usually much smaller than formal charges.", "by_the_cell's_charge": {"+1": {"guest": -0.31, "nearest_neighbours": [{"element": "As", "count": 1, "mean_charge": -1.13, "in_the_perfect_crystal": -1.78}]}, "−1": {"guest": -0.82, "nearest_neighbours": [{"element": "Al", "count": 2, "mean_charge": 2.13, "in_the_perfect_crystal": 2.09}]}}}, "second_code": {"method": "Our DFT code repeated the stable states in r²SCAN as single points on VASP's structures and spins, with its own PAW files and its own energies of the elements. It then searched each for a lower electronic state, with the spin free and the atoms held. The structures, the band edges, any change in a larger supercell and any hydrogen-like estimate are taken from the first calculation, so those aren't checked.", "levels_above_valence_band": {"(+1/−1)": {"VASP_eV": 0.98, "dft_eV": 0.98, "difference_as_percent_of_the_gap": 0.3}}, "formation_energy_from_the_elements_in_mid_gap": {"VASP_eV": 1.28, "dft_eV": 1.29, "difference_as_percent": 0.9}, "search_by_charge": {"+1": "It found no state more than 0.05 eV lower.", "−1": "It found no state more than 0.05 eV lower."}}, "g0w0": {"method": "Our DFT code ran G₀W₀ from r²SCAN, without spin–orbit coupling, on the host's own cell, with a k-mesh of 3×3×3, and on the defect's closed shells, with the supercell's 48 sites and one k-point. A closed shell's quasiparticle gives the level with the atoms held, and our own code corrects that for the cell's size, taking its charge as a point. VASP's energy of the relaxation that follows is added where an electron leaves, and subtracted where one arrives. A level that takes several electrons at once is the mean of its steps. These levels weren't converged in the cell's size or checked against measurements, and a d or f level can depend strongly on the functional from which G₀W₀ starts.", "host's_gap_eV": 2.34, "levels": {"(+1/−1)": {"r²SCAN's_level_as_percent_of_HSE06's_gap": 45, "G₀W₀'s_level_above_its_valence_band_eV": 1.05, "as_percent_of_its_gap": 45, "steps": [{"from_charge": 1, "to_charge": 0, "G₀W₀'s_level_with_the_atoms_held_eV": 2.21, "r²SCAN's_relaxation_energy_eV": 0.51, "change_in_a_larger_supercell_eV": -0.02}, {"from_charge": -1, "to_charge": 0, "G₀W₀'s_level_with_the_atoms_held_eV": -0.03, "r²SCAN's_relaxation_energy_eV": 0.46, "change_in_a_larger_supercell_eV": -0.02}]}}}}, "HSE06": {"method": {"name": "HSE06 supercell at one k-point, with the atoms relaxed from where r²SCAN left them after a search in PBEsol, and corrected for its size, with r²SCAN's changes of energy in a larger supercell of 96 atoms", "program": "Our DFT code, after the semilocal runs in VASP 6.6.1, with our own scripts for the search, the relaxations and the size correction", "known_error": "As it's run here, 10 levels of interstitial hydrogen were 0.06 eV from measured ones on average, or 23% of their mean depth. The tests of the method as it's run here weren't blind: the calculation, and our rules for which values count, were refined after results on those cases had been seen, though nothing was fitted to them. With an earlier build of VASP, no larger supercell and the atoms held, a blind test passed our mark on hydrogen in eight semiconductors, whose depths were 0.09 eV from measured ones on average (20% of the mean depth)."}, "values": {"host_band_gap_eV": 2.15, "stable_charges": [1, -1], "transition_levels": [{"charges": "+1/-1", "above_valence_band_eV": 0.99, "below_conduction_band_eV": 1.16}]}}, "DD-RSH-CAM": {"method": {"name": "DD-RSH-CAM supercell at one k-point, with the atoms relaxed from where r²SCAN left them after a search in PBEsol, and corrected for its size, with r²SCAN's changes of energy in a larger supercell of 96 atoms", "program": "Our DFT code, after the semilocal runs in VASP 6.6.1, with our own scripts for the search, the relaxations and the size correction", "known_error": "As it's run here, 10 levels of interstitial hydrogen were 0.18 eV from measured ones on average, or 67% of their mean depth, and mostly too deep. We count that as a miss. The tests of the method as it's run here weren't blind: the calculation, and our rules for which values count, were refined after results on those cases had been seen, though nothing was fitted to them. With an earlier build of VASP, no larger supercell and the atoms held, a blind test passed our mark on hydrogen in eight semiconductors, whose depths were 0.13 eV from measured ones on average (29% of the mean depth)."}, "values": {"host_band_gap_eV": 2.26, "stable_charges": [1, -1], "transition_levels": [{"charges": "+1/-1", "above_valence_band_eV": 1.05, "below_conduction_band_eV": 1.21}]}}}, "agreement": "The functionals r²SCAN, HSE06 and DD-RSH-CAM agree that this defect can turn positive (a donor level) or negative (an acceptor level), and that it is stable at a charge of +1 and −1. A level counts here however deep it is, and needn't dope the crystal. The one level that can be compared is (+1/−1): r²SCAN, HSE06 and DD-RSH-CAM put it 46%, 46% and 46% of the way up their gaps, and differ by under 1% of the gap. These results aren't independent: the hybrids start from r²SCAN's structures and spins, or from each other's, and try no other charge, and r²SCAN takes HSE06's band edges.", "formation_energy_from_the_elements_in_mid_gap": {"about": "The guest comes from its element at 0 K, and any atom that it replaces returns to its own, so no compound limits their chemical potentials. The Fermi level is in the middle of HSE06's gap, and each method has its own lowest charge there. The elements have r²SCAN's structures and magnetic orders in each method, but for weak moments and moves worth under 0.05 eV, and any change that r²SCAN found in a larger supercell is added in each. Unless it's noted otherwise, the r²SCAN and rev-vdW-DF2 values are VASP's, shifted by our DFT code's difference from it on single points in r²SCAN. The HSE06 value comes from the same code and supercells as its levels, with no dispersion forces. The rev-vdW-DF2 value comes from single points in VASP on r²SCAN's structures and spins, at each charge within 0.5 eV of the lowest in r²SCAN. HSE06's and rev-vdW-DF2's formation energies haven't been checked against measurements.", "r²SCAN": {"program": "VASP, shifted towards our DFT code", "charge": -1, "energy_eV": 1.29}, "HSE06": {"program": "our DFT code", "charge": -1, "energy_eV": 1.31, "by_charge_with_fermi_level_at_valence_band_top_eV": {"+1": 0.41, "−1": 2.39}}, "rev-vdW-DF2": {"program": "VASP, shifted towards our DFT code", "charge": -1, "energy_eV": 1.14}, "agreement": {"on_the_sign": "they agree", "spread_eV": 0.17, "spread_as_percent_of_the_mean_size": 14}}, "explaining_quantities": {"about": "These are for the first supercell, and the charges that came out stable, except those whose energy is only an estimate. Each functional relaxes from the last one's structure, and stops once it's predicted to gain under 8 meV more (16 in r²SCAN, after its first step), so distances may be a few hundredths of an Å off its own minimum, or still the last one's. One k-point can split bonds that should be equal, by as much as 6% for a soft centre in a narrow gap, and so a splitting of that size doesn't show a real distortion. A guest's move off its site may be false too. Orbitals are Kohn–Sham ones at the supercell's one k-point, which misses the band edges, and count from that functional's own valence-band top with no correction for the cell's charge, so they aren't transition levels. The nearest atoms needn't all be bonded.", "host_band_edges_on_r²SCAN's_structure_with_the_mean_potentials_aligned": {"r²SCAN": {"valence_band_top_eV": 0.0, "conduction_band_bottom_eV": 1.87}, "HSE06": {"valence_band_top_eV": -0.21, "conduction_band_bottom_eV": 1.94}}, "host_static_permittivity_in_r²SCAN_principal_values": [11.2, 11.2, 11.2], "r²SCAN": {"moments_and_shares": "within VASP's atomic spheres", "by_charge": {"+1": {"nearest_atoms_Å": {"As": [1.54], "In": [1.99], "Al": [3.06, 3.07]}, "largest_move_of_a_host_atom_Å": 0.56, "the_cell's_moment_μB": 0, "highest_filled_orbital": {"eV": -0.5, "percent_on_the_guest": 0}, "lowest_empty_orbital": {"eV": 1.92, "percent_on_the_guest": 3}}, "-1": {"nearest_atoms_Å": {"Al": [1.83, 1.85], "As": [2.68], "In": [2.74]}, "largest_move_of_a_host_atom_Å": 0.49, "the_cell's_moment_μB": 0, "highest_filled_orbital": {"eV": -0.26, "percent_on_the_guest": 15}, "lowest_empty_orbital": {"eV": 2.3, "percent_on_the_guest": 0}}}}, "HSE06": {"moments_and_shares": "Hirshfeld's and Voronoi's, in our DFT code", "by_charge": {"+1": {"nearest_atoms_Å": {"As": [1.52], "In": [2.04], "Al": [3.03, 3.06]}, "largest_move_of_a_host_atom_Å": 0.59, "the_cell's_moment_μB": 0, "highest_filled_orbital": {"eV": -0.54, "percent_on_the_guest": 0}, "lowest_empty_orbital": {"eV": 2.27, "percent_on_the_guest": 6}}, "-1": {"nearest_atoms_Å": {"Al": [1.84, 1.87], "In": [2.7], "As": [2.75]}, "largest_move_of_a_host_atom_Å": 0.49, "the_cell's_moment_μB": 0, "highest_filled_orbital": {"eV": -0.34, "percent_on_the_guest": 5}, "lowest_empty_orbital": {"eV": 2.61, "percent_on_the_guest": 0}}}}, "DD-RSH-CAM": {"moments_and_shares": "Hirshfeld's and Voronoi's, in our DFT code", "by_charge": {"+1": {"nearest_atoms_Å": {"As": [1.5], "In": [2.04], "Al": [3.03, 3.05]}, "largest_move_of_a_host_atom_Å": 0.58, "the_cell's_moment_μB": 0, "highest_filled_orbital": {"eV": -0.55, "percent_on_the_guest": 0}, "lowest_empty_orbital": {"eV": 2.38, "percent_on_the_guest": 6}}, "-1": {"nearest_atoms_Å": {"Al": [1.83, 1.86], "In": [2.69], "As": [2.75]}, "largest_move_of_a_host_atom_Å": 0.5, "the_cell's_moment_μB": 0, "highest_filled_orbital": {"eV": -0.35, "percent_on_the_guest": 3}, "lowest_empty_orbital": {"eV": 2.7, "percent_on_the_guest": 0}}}}}, "structure": {"host": {"relaxed_in": "r²SCAN", "relaxed_by": "our DFT code", "cell": {"a": 5.781}, "sites": [["In", "1a", 0, 0, 0], ["Al", "3c", 0, 0.5, 0.5], ["As", "4e", 0.2605, 0.2605, 0.2605]], "starting_structure": "an ordered model of a disordered alloy, made by putting other elements into a structure from the Materials Project or the Crystallography Open Database and relaxing it with the learned potential PET-OMat"}, "defect_in_r²SCAN": {"supercell_vectors_Å": [[-5.781, -5.781, 5.781], [-5.781, 5.781, 5.781], [-5.781, 0.0, -11.561]], "the_16_nearest_atoms_from_the_guest_by_charge_Å": {"+1": [["As", 0.99, 1.02, 0.58], ["In", -0.95, -0.93, -1.48], ["Al", 2.33, -0.65, 1.87], ["Al", -0.68, 2.35, 1.86], ["As", -2.19, -2.16, 0.4], ["Al", 2.27, 2.29, -1.18], ["As", 0.92, -2.17, -2.68], ["As", -2.19, 0.94, -2.68], ["As", 0.86, -2.13, 3.17], ["As", -2.16, 0.88, 3.17], ["Al", -0.62, -3.52, 1.76], ["Al", -3.55, -0.59, 1.76], ["As", 3.64, -2.11, 0.39], ["As", -2.14, 3.66, 0.38], ["Al", 2.25, -3.52, -1.09], ["Al", -3.55, 2.28, -1.11]], "-1": [["Al", 1.1, 0.84, 1.19], ["Al", -1.2, 0.87, -1.11], ["As", -0.11, 2.68, 0.12], ["In", 1.44, -1.84, -1.42], ["Al", -1.51, -1.84, 1.52], ["As", -2.92, -0.36, 0.15], ["As", -0.07, -0.36, -2.94], ["As", -0.15, -0.36, 2.94], ["As", 2.96, -0.36, 0.09], ["As", -0.1, -3.31, 0.11], ["In", 1.44, 4.02, -1.43], ["As", -2.76, 2.33, -2.8], ["As", 2.82, 2.33, 2.76], ["Al", -1.52, 4.05, 1.54], ["Al", 4.3, 1.07, -1.37], ["Al", 1.37, 1.08, -4.31]]}}}, "notes": {"on all the methods": ["Charges from +1 to −1 were calculated, in a supercell of 48 atoms whose images lie 10.0 Å apart. There, at one mean-value k-point, away from Γ, VASP relaxed 61 defect structures with PBEsol, and then, with r²SCAN, the best at each charge that the defect held. A relaxation stops, often at its first step in the second functional, once it is predicted to gain under 4 meV more in the first or 8 meV in the second (16 after its first step), and that gain is counted. One that runs out of steps may have up to 50 meV left. The size correction (after Kumagai and Oba) uses a static permittivity of 11.2. Of the structures in PBEsol, 40 began from random places, at charges of +1 and −1. An earlier best structure at each such charge was also relaxed further in PBEsol, towards a tolerance of 0.2 meV. Where PBEsol left other forms near the best there, the lowest few were relaxed in r²SCAN too. Last, six in PBEsol began from the best structure of a nearby charge. That stage found no clearly lower state that is counted. Since the first supercell's size can decide between close structures, two more of them, at a charge of +1, were relaxed in r²SCAN in a larger one too. No clearly lower state came of that.", "Only its likeliest places and some random ones were calculated, so a lower one may have been missed.", "Only the nearest neighbours are listed, so longer bonds may be left out.", "Every value leaves out spin–orbit coupling, which in r²SCAN narrows the host's gap by 0.10 eV (5%).", "The host was relaxed with its symmetry kept. On a coarser k-mesh that both codes took, VASP's gap with the supercell's PAW files differs from our DFT code's in HSE06 by +0.001 eV (+0.0%), and in DD-RSH-CAM by +0.015 eV (+0.7%).", "DD-RSH-CAM's share of exact exchange comes from the electronic permittivity in r²SCAN, and wasn't made self-consistent. Fitted to the screening in the random-phase approximation on r²SCAN's bands, its inverse range is 1.19 Å⁻¹.", "The search can still miss a lower structure. In 91 settled defects of a random sample, twelve further random starting structures at each charge that they held lowered the least energy at some Fermi level by over 0.1 eV in 11, in r²SCAN's first supercell. The median of those falls was 0.4 eV (17% of the gap), and the largest 1.9 eV. Counting unstable charges too, 27 of 424 states fell by over 0.1 eV. This record's search had one more round than was tested there, and how often that still misses a structure wasn't measured.", "To scale any error here, 0.1 eV is 4.6% of this crystal's gap in HSE06. The tests and other runs of ours that the methods' notes cite mostly used earlier builds of the programs."], "on r²SCAN": ["Aligned by the mean electrostatic potential, HSE06's valence-band top lies 0.21 eV below r²SCAN's, and its conduction-band bottom 0.07 eV above r²SCAN's, whose gap is 1.87 eV with the supercell's settings. Unless it is said below, a deep level stays put while those edges move, so its depth changes by that edge's shift.", "With r²SCAN, VASP also relaxed the states that are stable or nearly so in a larger supercell, of 96 atoms whose images lie 14.2 Å apart, and corrected them likewise. That changed their energies by 0.00 eV at +1, −0.02 eV at 0 and −0.04 eV at −1. The results include those changes, while the structures are the first cell's. Any other charge takes the change of the nearest one that was repeated. Counting from the valence-band top, the first cell alone gave (+1/−1) at 1.00 eV.", "The level (+1/−1) takes more than one electron at once (negative U), and there the charge 0 lies 0.51 eV higher with its hole self-trapped (and its self-interaction taken out).", "At a charge of +1, it has 1 As at 1.54 Å. At a charge of −1, it has 2 Al at 1.83 to 1.85 Å.", "These further numbers aren't settled. The distortion that traps the hole costs 0.73 eV, so that its light would peak at 0.96 eV.", "With the Fermi level at the valence-band top, the formation energy is 2.61 eV at a charge of 0. By these runs that charge is never stable.", "H₂ is taken as no richer than at 1000 K and 1 bar, and all else is at 0 K.", "The chemical potentials rest on energies at 0 K in r²SCAN, by our DFT code, of the elements, the host and any competing phases, each relaxed within its symmetry and searched for lower magnetic states in small cells. Those phases were picked from lists of known and predicted crystals by earlier calculations and learned potentials' estimates, so one may have been missed. Unmeasured cells that seem to be only the host with a little of the guest weren't counted."], "on HSE06": ["Our DFT code then relaxed the perfect cell and four of the defect's structures in HSE06, on the same lattice. The perfect cell's atoms moved by up to 0.01 Å, which gained 0.00 eV, and the defect's structures were given the same moves beforehand. The valence-band top and the gap of 2.15 eV are HSE06's by our DFT code for the crystal's own cell, whose atoms were relaxed likewise, but on a k-mesh and with its symmetry kept. That hardly changed the gap.", "At each structure's end our DFT code searched for a lower electronic state, with the net spin free. The atoms were held in that search, so it can miss a state that is lower only once they have moved. For the states that count it found none more than 0.03 eV lower.", "With r²SCAN, VASP also relaxed the states that are stable or nearly so in a larger supercell, of 96 atoms whose images lie 14.2 Å apart, and corrected them likewise. That changed their energies by 0.00 eV at +1, −0.02 eV at 0 and −0.04 eV at −1. HSE06 wasn't run in that cell, and its energies at those charges are given the same changes. Any other charge takes the change of the nearest one that was repeated.", "As the Fermi level rises through the gap, the defect's charge goes from +1 to −1. (+1/−1) lies 0.99 eV above the valence-band top and 1.16 eV below the conduction-band bottom. It takes more than one electron at once (negative U), and there the charge 0 lies 0.61 eV higher.", "Counting from the valence-band top, the study from r²SCAN's energies, in the same gap, has (+1/−1) at 0.98 eV.", "At a charge of +1, it has 1 As at 1.52 Å. At a charge of −1, it has 2 Al at 1.84 to 1.87 Å.", "The defect's own relaxation in HSE06 gained 0.01 eV at +1, 0.01 eV at 0 and 0.02 eV at −1.", "From H₂ gas at 1000 K and 1 bar, whatever else that would form, H⁺ costs 1.12 eV with the Fermi level at the valence-band top."], "on DD-RSH-CAM": ["Our DFT code then relaxed the perfect cell and four of the defect's structures in DD-RSH-CAM, on the same lattice. The perfect cell's atoms hardly moved. The valence-band top and the gap of 2.26 eV are DD-RSH-CAM's by our DFT code for the crystal's own cell, whose atoms were relaxed likewise, but on a k-mesh and with its symmetry kept. That hardly changed the gap. DD-RSH-CAM's share of exact exchange falls from 100% at short range to 11% at long range, which is the inverse of the crystal's electronic permittivity, and is half way between at 0.4 Å.", "At each structure's end our DFT code searched for a lower electronic state, with the net spin free. The atoms were held in that search, so it can miss a state that is lower only once they have moved. For the states that count it found none more than 0.03 eV lower.", "With r²SCAN, VASP also relaxed the states that are stable or nearly so in a larger supercell, of 96 atoms whose images lie 14.2 Å apart, and corrected them likewise. That changed their energies by 0.00 eV at +1, −0.02 eV at 0 and −0.04 eV at −1. DD-RSH-CAM wasn't run in that cell, and its energies at those charges are given the same changes. Any other charge takes the change of the nearest one that was repeated.", "As the Fermi level rises through the gap, the defect's charge goes from +1 to −1. (+1/−1) lies 1.05 eV above the valence-band top and 1.21 eV below the conduction-band bottom. It takes more than one electron at once (negative U), and there the charge 0 lies 0.59 eV higher.", "Counting from the valence-band top, the study from r²SCAN's energies, in HSE06's gap of 2.2 eV, has (+1/−1) at 0.98 eV. That puts (+1/−1) 1.17 eV below HSE06's conduction-band bottom.", "At a charge of +1, it has 1 As at 1.50 Å. At a charge of −1, it has 2 Al at 1.83 to 1.86 Å.", "The defect's own relaxation in DD-RSH-CAM gained 0.01 eV at +1, 0.01 eV at 0 and 0.02 eV at −1.", "From H₂ gas at 1000 K and 1 bar, whatever else that would form, H⁺ costs 1.07 eV with the Fermi level at the valence-band top."]}, "run_times": ["HSE06 single point, with a search for lower states, in our DFT code (48 atoms): 314 s on 8 vCPUs (AMD EPYC).", "HSE06 relaxation, with a search for lower states, in our DFT code, 5 runs (48 to 49 atoms): 162 to 1,614 s each on 8 vCPUs (AMD EPYC, Intel Xeon).", "HSE06 band edges of the host in our DFT code, 2 runs (8 atoms): 29 to 41 s each on 16 vCPUs (Intel Xeon).", "HSE06 relaxation of the host's own cell in our DFT code (8 atoms): 13 s on 8 vCPUs (AMD EPYC).", "DD-RSH-CAM single point, with a search for lower states, in our DFT code (48 atoms): 456 s on 8 vCPUs (Intel Xeon).", "DD-RSH-CAM relaxation, with a search for lower states, in our DFT code, 5 runs (48 to 49 atoms): 145 to 1,003 s each on 8 vCPUs (AMD EPYC, Intel Xeon).", "DD-RSH-CAM band edges of the host in our DFT code, 2 runs (8 atoms): 20 to 23 s each on 16 vCPUs (AMD EPYC).", "DD-RSH-CAM relaxation of the host's own cell in our DFT code (8 atoms): 19 s on 8 vCPUs (AMD EPYC).", "HSE06 single point of a reference in our DFT code (2 atoms): 5 s on 8 vCPUs (AMD EPYC).", "DD-RSH-CAM single point of a reference in our DFT code (2 atoms): 18 s on 8 vCPUs (Intel Xeon).", "r²SCAN single point, with a search for lower states, in our DFT code, 3 runs (48 to 49 atoms): 41 to 105 s each on 8 vCPUs (AMD EPYC, Intel Xeon).", "r²SCAN single point of a reference in our DFT code (2 atoms): 4 s on 8 vCPUs (AMD EPYC).", "G₀W₀ of the host in our DFT code (8 atoms): 16 s on 16 vCPUs (AMD EPYC).", "G₀W₀ of a doped supercell in our DFT code, 2 runs (49 atoms): 63 to 64 s each on 16 vCPUs (AMD EPYC)."]}